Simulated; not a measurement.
{"formula": "HfSnSe4", "space_group": "C2/m", "property": "optical response and colour of a metal", "method": {"name": "r²SCAN+rVV10", "program": "dft", "known_error": "In our tests on 21 metals, its reflectance near 633 nm missed the measured one by 4 percentage points in the median, but by 19 to 28 in copper, TiN and AuAl₂, and in an earlier test by 38 in VN."}, "notes": ["The spectrum is that of independent particles, without local fields or spin–orbit coupling. The free electrons' damping isn't calculated, but taken as 0.1 eV. The transitions between bands are smeared by 0.1 eV, and their lifetimes, which would smooth peaks and dips, are left out.", "A reflectance is a flat surface's at normal incidence, and the colour is that of its mirror reflection in daylight. They and ε are means over polarisations. The film is free-standing and has that mean ε, and the sunlight is AM1.5G. The sphere is far smaller than the wavelength, and a value for a range is a mean over photon energy. The dip is the lowest clear local minimum from 390 to 750 nm, and its place is only rough.", "Local fields would change ε most for light polarised perpendicular to its layers."], "caution": "Some of these results are doubtful; see the notes after them.", "structure": {"cell": {"a": 12.733, "b": 3.778, "c": 6.645, "beta": 98.77}, "sites": [["Hf", "2a", 0, 0, 0], ["Sn", "2d", 0, 0.5, 0.5], ["Se", "4i", 0.1245, 0, 0.3702], ["Se", "4i", 0.3756, 0, 0.1219]], "relaxed_in": "r²SCAN+rVV10", "starting_structure": "a calculated one from the Alexandria database"}, "values": {"unscreened_plasma_energy_of_free_electrons_eV": null, "polarisation_of_plasmon_and_onset": "none, as they are those of the mean ε", "lowest_plasmon_eV": null, "interband_onset_eV": 0.78, "reflectance_percent": {"450 nm": 26, "550 nm": 31, "633 nm": 35, "650 nm": 35}, "permittivity_at_633_nm": {"ε1": 8.9, "ε2": 9.0}, "dip_in_reflectance": {"wavelength_nm": 450, "reflectance_percent": 26}, "interband_ε2": {"0.5 eV": 0.31, "0.75 eV": 0.79, "1 eV": 4.3, "1.25 eV": 3.7, "1.5 eV": 3.6, "2 eV": 8.6, "3 eV": 5.1, "5 eV": 9.6}, "colour_CIELAB": {"L*": 63, "a*": -1, "b*": 7, "C*": 7}, "sunlight_absorbed_by_an_opaque_piece_percent": 68, "daylight_through_a_10_nm_film_percent": 48, "width_of_hyperbolic_range_eV": 0.0, "absorption_of_a_small_sphere_in_water_um2_per_um3": {"400 to 700 nm": 9.1, "700 to 1350 nm": 2.2}, "mean_interband_ε2_from_800_to_2500_nm": 2.7}, "ground_state": {"method": "r²SCAN+rVV10", "program": "dft", "energy_above_hull_meV_per_atom": 60, "magnetic_order": "none"}, "notes_on_the_results": {"notes": ["In this method it is a semimetal, whose few free carriers depend on how the Fermi level is smeared. Their plasma energy comes out about 0.7 eV (0.8 along c, 0.8 along b and 0.6 perpendicular to the bc plane), which is too rough to count as a value, and the plasmon gets none either.", "Up to 8 eV, the mean ε₂ of the transitions between bands has local peaks of 9.2 at 1.9 eV, 6.8 at 3.8 eV and 14 at 6.0 eV. It first reaches 1 at 0.78 eV.", "At 633 nm, by axis, ε is 8.2 + 3.6i nearly perpendicular to the bc plane, 8.4 + 8.7i at 7° from c and 10 + 15i along b. Depending on the polarisation, the reflectance runs from 26 to 43%, a contrast of 17 points.", "Between 0.5 and 5 eV, a small sphere of it in water absorbs with its most prominent peak at 3.96 eV, where its cross-section for each volume is 22 μm² per μm³ and ε is 4.2 + 6.8i for the polarisation that absorbs most. The sphere's plasmon needs ε₁ near −3.5 and a small ε₂.", "From 5.95 eV to 6.23 eV, ε₁ is negative for one polarisation and positive for another. But to count as hyperbolic it has to be larger in size than ε₂ in both, and no such range is 0.05 eV wide. Within that stretch it comes nearest at 6.10 eV, where ε is −2.5 + 14i at 28° from c and 3.0 + 17i at 19° from a.", "The remaining notes are on the crystal's structure and ground state.", "The ground state's bands, in r²SCAN+rVV10, touch or overlap only slightly, and that functional can close a real gap."]}, "run_times": {"this_property": ["r²SCAN+rVV10 single point with independent-particle optics (6 atoms, 432 k-points, 102 bands, k·p interpolation between the k-points): 27 s on 16 vCPUs (AMD EPYC)."]}}